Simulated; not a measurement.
{"formula": "Ca3Cr2Si3O12", "space_group": "Ia-3d", "property": "relaxed structure and ground state", "method": {"name": "PBE0", "program": "dft", "in_general": "The crystal is relaxed with density functional theory in a plane-wave PAW code, using PBE0, a hybrid functional with a quarter of exact exchange, with spin. DFT starts from a learned potential's guess (PET-MAD or PET-OMat) where that lies near the starting structure, and from the starting structure too where the guess goes far. A few collinear magnetic orders are tried wherever a moment survives, and the relaxation keeps the starting symmetry unless such an order lowers it. All this is at 0 K, for perfectly ordered crystals, without zero-point energy, spin–orbit coupling, a Hubbard U or long-range dispersion forces. Here r²SCAN relaxes each crystal first and searches its magnetic orders. PBE0 then relaxes it again on a coarser k-mesh, and its energy is corrected to the usual mesh by the change that r²SCAN shows between the two. In HSE06, where we tested it, that leaves an error of about 2 meV per atom in an insulator, and up to 20 in a metal. Where both functionals give a crystal no moments and a gap of over 0.15 eV, and r²SCAN shows that the coarser mesh displaces its structure, that is corrected in the same way."}, "values": {"volume_Å3_per_atom": 10.8, "density_g_per_cm3": 3.85, "formation_energy_eV_per_atom": -2.972, "band_gap_eV": 6.19, "least_direct_gap_eV": 6.19, "magnetic_order": "antiferromagnetic", "net_spin_moment_μB_per_formula_unit": 0.0, "largest_atomic_spin_moment_μB": 2.47}, "structure": {"cell": {"a": 11.999}, "sites": [["Ca", "24c", 0.125, 0, 0.25], ["Cr", "16a", 0, 0, 0], ["Si", "24d", 0.375, 0, 0.25], ["O", "96h", 0.0391, 0.0471, 0.6543]], "relaxed_in": "PBE0", "starting_structure": "a measured one from the Crystallography Open Database", "before_relaxation": {"space_group": "Ia-3d", "cell": {"a": 11.997}, "sites": [["Ca", "24c", 0.125, 0, 0.25], ["Cr", "16a", 0, 0, 0], ["Si", "24d", 0.375, 0, 0.25], ["O", "96h", 0.0392, 0.0477, 0.6543]]}}, "measured": ["Measured at an unlisted temperature: a = 11.997 Å (Andrut and Wildner, Physics and Chemistry of Minerals, 2002; COD 9007149). The relaxed volume is 0.1% larger. In the measured cell, the relaxed fractional coordinates put every atom within 0.01 Å of its measured place."], "notes_on_the_results": {"notes": ["Relaxed Ca₃Cr₂Si₃O₁₂: space group Ia-3d, 80 atoms in the primitive cell, 10.80 Å³ per atom, 3.85 g/cm³", "Neighbours: Ca has 8 O (4 at 2.35 and 4 at 2.50 Å). Cr has 6 O at 1.99 Å [CrO₆ octahedron]. Si has 4 O at 1.64 Å [SiO₄ tetrahedron, angles 102 to 113°]. O has 1 Si at 1.64 Å, 1 Cr at 1.99 Å (Si–O–Cr 134°) and 2 Ca at 2.35 and 2.50 Å. The shortest Ca–Si distance is 3.00 Å, Ca–Cr 3.35 Å, Cr–Si 3.35 Å, Ca–Ca 3.67 Å and Si–Si 3.67 Å.", "Formation energy: −2.972 eV per atom, from fcc Ca (space group Fm-3m), antiferromagnetic bcc Cr (space group Im-3m), Si (space group Fd-3m) and O₂ molecules.", "Magnetism: antiferromagnetic, with no net moment. Spins are opposed in all of the Cr–Cr pairs at 5.20 Å and in none at 6.00 Å. The spins form alternating (100) layers, 3.0 Å apart. The moments within atomic spheres, whose radii are about 0.4 of each atom's shortest bond and so grow with it, are Cr ±2.47 μB. r²SCAN searched the magnetic orders from 15 collinear starts, and its best with opposed spins was then relaxed in PBE0, as were parallel spins. In PBE0 it lies 1.1 meV per Cr below them. In r²SCAN itself, the best order with opposed spins lies 1.7 meV per Cr below parallel spins.", "r²SCAN had relaxed the crystal to 10.81 Å³ per atom.", "Band gap (PBE0): 6.19 eV, direct, at H. The conduction bands are as low at a point near k = (0.67, 0, 0), to within 0.01 eV. On this structure r²SCAN's gap is 3.38 eV, and direct. Here k is in the reciprocal axes of the conventional cell."]}, "run_times": {"this_calculation": ["The learned potential PET-OMat, first guess at the structure, which DFT may not use (80 atoms): 15 s on 4 vCPUs (Intel Xeon).", "r²SCAN single point, 22 runs (80 atoms, spin-polarised): from 9 s (2×2×2 k-mesh, light settings) to 76 s (4×4×4 k-mesh) on 16 vCPUs (AMD EPYC), summing to 9.3 min.", "r²SCAN single point (80 atoms, 2×2×2 k-mesh, light settings): 14 s on 4 vCPUs (AMD EPYC).", "r²SCAN relaxation (80 atoms, 3×3×3 k-mesh, spin-polarised, 5 steps): 29 s on 16 vCPUs (AMD EPYC).", "PBE0 single point, 2 runs (80 atoms, 2×2×2 k-mesh, spin-polarised): 64 to 93 s each on 32 vCPUs.", "PBEsol+U single point, 2 runs (80 atoms, 2×2×2 k-mesh, spin-polarised): 50 to 51 s each on 4 vCPUs (AMD EPYC).", "PBE0 single point, 2 runs (80 atoms, 2×2×2 k-mesh, spin-polarised): 8.0 to 9.6 min each on 32 vCPUs (Intel Xeon).", "PBE0 relaxation, 2 runs (80 atoms, 2×2×2 k-mesh, spin-polarised, 4 steps): 1.8 to 3.2 min each on 32 vCPUs.", "r²SCAN single point with band energies, 2 runs (80 atoms, 4×4×4 k-mesh, spin-polarised): 45 s (bands at 12 k-points) and 52 s (bands at 8 k-points) on 16 vCPUs (AMD EPYC).", "PBE0 single point with band energies (80 atoms, 2×2×2 k-mesh, bands at 1 k-point, spin-polarised): 2.6 min on 32 vCPUs (Intel Xeon).", "Together these used 18 vCPU-hours."]}}